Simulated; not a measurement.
{"formula": "Na3VB6O13", "space_group": "P2_12_12_1", "property": "cell", "units": {"volume": "Å³ per atom", "a": "Å", "b": "Å", "c": "Å"}, "notes": ["A calculated cell leaves out zero-point and thermal expansion, unless its method names them.", "The starting structure is a measured one from the Crystallography Open Database, with 92 atoms in the primitive cell.", "The ground states with a U are in PBE+U (U = 2.4 eV on V).", "A method without structure_from relaxed the crystal itself. Its time sums all of its runs on this crystal, with any search of magnetic orders. A method with structure_from starts from that ground state, whose runs its time leaves out, and so does one with relaxed_again_from, which then relaxes the crystal by its own method. Runs on elements and free atoms, which many crystals share, are mostly left out too. Machines differ, so like runs' times can differ severalfold. K-points are counted before symmetry."], "caution": "Some of these results are doubtful; see the notes after them.", "calculated": {"the local density approximation": [{"method": "LDA", "program": "our DFT code", "values": {"volume": 10.05, "a": 7.53, "b": 10.096, "c": 12.163}, "vCPU_hours": 1.8, "longest_run": "Our DFT code, LDA single point (92 atoms, 54 k-points): 2.2 min on 16 vCPUs (Intel Xeon)"}], "GGAs": [{"method": "AM05", "program": "VASP 6.6.1", "values": {"volume": 11.1, "a": 7.742, "b": 10.292, "c": 12.822}}, {"method": "BLYP", "program": "our DFT code", "caution": "Some of these results are doubtful; see the notes after them.", "values": {"volume": 11.59, "a": 7.82, "b": 10.448, "c": 13.049}, "vCPU_hours": 1.4, "longest_run": "Our DFT code, BLYP single point with band energies (92 atoms, 12 k-points, bands at 4 k-points): 85 s on 16 vCPUs (Intel Xeon)"}, {"method": "PBE", "program": "VASP 6.6.1", "caution": "Some of these results are doubtful; see the notes after them.", "values": {"volume": 11.25, "a": 7.776, "b": 10.34, "c": 12.875}}, {"method": "PBE", "program": "our DFT code", "caution": "Some of these results are doubtful; see the notes after them.", "values": {"volume": 11.26, "a": 7.775, "b": 10.346, "c": 12.883}, "vCPU_hours": 2.2, "longest_run": "Our DFT code, PBE relaxation (92 atoms, 12 k-points, 8 steps): 2.5 min on 16 vCPUs (Intel Xeon)"}, {"method": "PBEsol", "program": "our DFT code", "values": {"volume": 10.73, "a": 7.678, "b": 10.229, "c": 12.573}, "vCPU_hours": 1.9, "longest_run": "Our DFT code, PBEsol relaxation (92 atoms, 8 k-points, 8 steps): 1.9 min on 16 vCPUs (Intel Xeon)"}, {"method": "PBEsol", "program": "VASP 6.6.1", "values": {"volume": 10.75, "a": 7.685, "b": 10.226, "c": 12.585}}, {"method": "revPBE", "program": "our DFT code", "caution": "Some of these results are doubtful; see the notes after them.", "values": {"volume": 11.82, "a": 7.872, "b": 10.449, "c": 13.217}, "vCPU_hours": 2.2, "longest_run": "Our DFT code, revPBE single point with band energies (92 atoms, 12 k-points, bands at 28 k-points): 3.1 min on 16 vCPUs (Intel Xeon)"}, {"method": "RPBE", "program": "our DFT code", "caution": "Some of these results are doubtful; see the notes after them.", "values": {"volume": 11.9, "a": 7.885, "b": 10.472, "c": 13.257}, "vCPU_hours": 2.3, "longest_run": "Our DFT code, RPBE single point (92 atoms, 54 k-points): 3.4 min on 16 vCPUs (Intel Xeon)"}], "GGAs with dispersion forces": [{"method": "BEEF-vdW", "program": "VASP 6.6.1", "caution": "Some of these results are doubtful; see the notes after them.", "values": {"volume": 11.23, "a": 7.773, "b": 10.348, "c": 12.845}}, {"method": "optB86b-vdW", "program": "VASP 6.6.1", "values": {"volume": 10.6, "a": 7.67, "b": 10.218, "c": 12.444}}, {"method": "optB88-vdW", "program": "VASP 6.6.1", "values": {"volume": 10.61, "a": 7.665, "b": 10.232, "c": 12.45}}, {"method": "PBE+D3", "program": "our DFT code", "values": {"volume": 10.69, "a": 7.672, "b": 10.245, "c": 12.519}, "vCPU_hours": 1.8, "longest_run": "Our DFT code, PBE+D3 single point (92 atoms, 12 k-points, spin-polarised): 2.4 min on 16 vCPUs (Intel Xeon)"}, {"method": "rev-vdW-DF2", "program": "VASP 6.6.1", "values": {"volume": 10.67, "a": 7.674, "b": 10.236, "c": 12.499}}, {"method": "revPBE+D3", "program": "our DFT code", "values": {"volume": 10.69, "a": 7.687, "b": 10.245, "c": 12.491}, "vCPU_hours": 2.5, "longest_run": "Our DFT code, revPBE+D3 single point (92 atoms, 54 k-points): 3.1 min on 16 vCPUs (Intel Xeon)"}, {"method": "rVV10", "program": "VASP 6.6.1", "values": {"volume": 10.69, "a": 7.68, "b": 10.269, "c": 12.474}}, {"method": "vdW-DF-cx", "program": "VASP 6.6.1", "values": {"volume": 10.7, "a": 7.697, "b": 10.222, "c": 12.507}}, {"method": "vdW-DF2", "program": "VASP 6.6.1", "values": {"volume": 11.14, "a": 7.751, "b": 10.385, "c": 12.727}}, {"method": "vdW-DF3-opt2", "program": "VASP 6.6.1", "values": {"volume": 10.55, "a": 7.649, "b": 10.212, "c": 12.428}}], "meta-GGAs": [{"method": "LAK", "program": "VASP 6.6.1", "values": {"volume": 10.49, "a": 7.631, "b": 10.193, "c": 12.412}}, {"method": "MS2", "program": "VASP 6.6.1", "values": {"volume": 10.63, "a": 7.663, "b": 10.173, "c": 12.54}}, {"method": "revTPSS", "program": "VASP 6.6.1", "values": {"volume": 11.0, "a": 7.747, "b": 10.256, "c": 12.733}}, {"method": "r²SCAN", "program": "our DFT code", "values": {"volume": 10.56, "a": 7.657, "b": 10.181, "c": 12.463}, "vCPU_hours": 1.4, "longest_run": "Our DFT code, r²SCAN single point with band energies (92 atoms, 12 k-points, bands at 45 k-points): 73 s on 16 vCPUs (AMD EPYC)"}, {"method": "r²SCAN", "program": "VASP 6.6.1", "values": {"volume": 10.53, "a": 7.649, "b": 10.173, "c": 12.445}}, {"method": "r²SCAN+D3", "program": "our DFT code", "values": {"volume": 10.32, "a": 7.619, "b": 10.133, "c": 12.3}, "vCPU_hours": 2.1, "longest_run": "Our DFT code, r²SCAN+D3 single point (92 atoms, 12 k-points, spin-polarised): 2.0 min on 16 vCPUs (Intel Xeon)"}, {"method": "r²SCAN+D4", "program": "our DFT code", "values": {"volume": 10.42, "a": 7.636, "b": 10.151, "c": 12.367}, "vCPU_hours": 2.2, "longest_run": "Our DFT code, r²SCAN+D4 single point (92 atoms, 12 k-points, spin-polarised): 2.9 min on 16 vCPUs (Intel Xeon)"}, {"method": "r²SCAN+rVV10", "program": "our DFT code", "values": {"volume": 10.29, "a": 7.617, "b": 10.128, "c": 12.27}, "vCPU_hours": 1.8, "longest_run": "Our DFT code, r²SCAN+rVV10 single point (92 atoms, 12 k-points, spin-polarised): 94 s on 16 vCPUs (Intel Xeon)"}, {"method": "SCAN", "program": "VASP 6.6.1", "values": {"volume": 10.4, "a": 7.625, "b": 10.144, "c": 12.375}}], "functionals with a Hubbard U": [{"method": "PBE+U", "program": "our DFT code", "caution": "Some of these results are doubtful; see the notes after them.", "values": {"volume": 11.27, "a": 7.778, "b": 10.347, "c": 12.878}, "vCPU_hours": 3.4, "longest_run": "Our DFT code, PBE+U single point with band energies (92 atoms, 54 k-points, bands at 28 k-points): 5.8 min on 16 vCPUs (Intel Xeon)"}], "hybrid functionals": [{"method": "B3LYP", "program": "our DFT code", "caution": "Some of these results are doubtful; see the notes after them.", "values": {"volume": 11.16, "a": 7.738, "b": 10.329, "c": 12.846}, "vCPU_hours": 3.3, "longest_run": "Our DFT code, B3LYP relaxation (92 atoms, 4 k-points, 9 steps): 1.8 min on 32 vCPUs (AMD EPYC)"}, {"method": "HSE06", "program": "our DFT code", "caution": "Some of these results are doubtful; see the notes after them.", "values": {"volume": 10.89, "a": 7.704, "b": 10.235, "c": 12.707}, "vCPU_hours": 3.8, "longest_run": "Our DFT code, r²SCAN single point with band energies (92 atoms, 12 k-points, bands at 45 k-points): 2.9 min on 16 vCPUs (Intel Xeon)"}, {"method": "HSE06+D3", "program": "our DFT code", "values": {"volume": 10.32, "a": 7.605, "b": 10.124, "c": 12.337}, "vCPU_hours": 4.1, "longest_run": "Our DFT code, r²SCAN+rVV10 single point (92 atoms, 54 k-points): 3.0 min on 16 vCPUs (Intel Xeon)"}, {"method": "HSEsol", "program": "our DFT code", "values": {"volume": 10.52, "a": 7.631, "b": 10.154, "c": 12.493}, "vCPU_hours": 25, "longest_run": "Our DFT code, HSEsol relaxation (92 atoms, 4 k-points, 11 steps): 33 min on 32 vCPUs (Intel Xeon)"}, {"method": "PBE0", "program": "our DFT code", "caution": "Some of these results are doubtful; see the notes after them.", "values": {"volume": 10.88, "a": 7.701, "b": 10.231, "c": 12.702}, "vCPU_hours": 4.1, "longest_run": "Our DFT code, r²SCAN single point (92 atoms, 54 k-points): 2.8 min on 16 vCPUs (Intel Xeon)"}, {"method": "r²SCAN0", "program": "our DFT code", "values": {"volume": 10.42, "a": 7.625, "b": 10.129, "c": 12.417}, "vCPU_hours": 3.8, "longest_run": "Our DFT code, r²SCAN0 relaxation (92 atoms, 4 k-points, 8 steps): 2.4 min on 32 vCPUs (AMD EPYC)"}, {"method": "r²SCANh", "program": "our DFT code", "values": {"volume": 10.5, "a": 7.643, "b": 10.162, "c": 12.441}, "vCPU_hours": 4.8, "longest_run": "Our DFT code, r²SCAN single point with band energies (92 atoms, 12 k-points, bands at 45 k-points): 4.2 min on 16 vCPUs (Intel Xeon)"}]}, "without_a_value": [{"methods": ["r²SCAN in ABINIT"], "why": "It gave no result. Our own script stopped ABINIT's run of band energies, because its log had been silent for 30 minutes. But ABINIT logs only the first k-point of such a run, so it was probably still working. That is listed as an error, though the stop was ours."}, {"methods": ["r²SCAN-L in VASP"], "why": "Our set-up doesn't run it."}, {"methods": ["OFR2 in VASP"], "why": "Our set-up doesn't run it."}], "notes_on_the_results": {"notes_on_several_methods": [{"methods": ["BLYP", "PBE", "revPBE", "RPBE", "BEEF-vdW", "PBE+U", "B3LYP", "HSE06", "PBE0"], "note": "Its relaxation moved far from the starting structure, so its bonding may differ from the real crystal's."}]}}